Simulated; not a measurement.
{"formula": "Zr3PdAl3Ge2", "space_group": "P-62m", "property": "Bader charges", "method": {"name": "r²SCAN, with Bader's analysis of the density", "program": "our DFT code", "known_error": "In our tests on over 100 crystals, our DFT code's and VASP's mean charges of an element differed by 0.01 e in the median, and by about 0.3 e at most, in perchlorates, where our DFT code's match a calculation with all the electrons."}, "notes": ["A Bader charge is not an oxidation state: in a salt it's usually smaller, and in an alloy it also counts how the atoms share the space.", "Our own script averages the atoms' charges, and gives any maximum of the density on a bond between two like atoms of a non-metal or metalloid to those atoms.", "Electrons between the atoms, as in an electride, count as an atom's unless the density has a maximum there."], "caution": "The crystal's structure or ground state is in some doubt; see the notes after the results.", "structure": {"cell": {"a": 6.81, "c": 3.914}, "sites": [["Zr", "3f", 0.4129, 0, 0], ["Pd", "1a", 0, 0, 0], ["Al", "3g", 0.7581, 0, 0.5], ["Ge", "2d", "1/3", "2/3", 0.5]], "relaxed_in": "r²SCAN", "starting_structure": "a calculated one from the Alexandria database"}, "values": {"mean_charges_e": {"Zr": 1.37, "Pd": -3.2, "Al": 1.23, "Ge": -2.3}, "mean_basin_volumes_Å3": {"Zr": 15.4, "Pd": 28.4, "Al": 10.1, "Ge": 26.1}}, "ground_state": {"method": "r²SCAN", "program": "our DFT code", "energy_above_hull_meV_per_atom": 70, "magnetic_order": "ferromagnetic"}, "notes_on_the_results": {"notes": ["The remaining notes are on the crystal's structure and ground state.", "DFT often gives a metal weak moments that the real one lacks, so this one's may not be real."]}, "run_times": {"this_property": ["Our DFT code, r²SCAN single point with Bader charges (9 atoms, 832 k-points, spin-polarised): 2.1 min on 4 vCPUs (AMD EPYC)."]}}